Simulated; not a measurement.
{"formula": "In2Se2S", "space_group": "C2/m", "property": "point defect", "of": {"defect": "interstitial H"}, "method": {"name": "HSE06 supercell at one k-point, with the atoms held where r²SCAN+rVV10 left them after a search in PBEsol, and corrected for its size", "program": "VASP 6.6.1, with our DFT code for the band gap and the permittivities, and pydefect 0.10.1 for the correction", "known_error": "Hydrogen's levels were 0.09 eV from measured ones on average in eight semiconductors."}, "notes": ["Charges from +1 to −1 were calculated, in a supercell of 50 atoms whose images lie 10.4 Å apart. There, at one mean-value k-point, away from Γ, VASP relaxed ten defect structures with PBEsol, and then, with r²SCAN+rVV10, the best at each charge that the defect held. A relaxation stops, often at its first step in the second functional, once it is predicted to gain under 4 meV more in the first or 8 meV in the second, and that gain is counted. One that runs out of steps may have up to 50 meV left. The size correction (after Kumagai and Oba) uses a static permittivity of 8.2 to 15.2 by axis.", "Only its likeliest places were calculated, so a lower one may have been missed. Only the nearest neighbours are listed, so longer bonds may be left out.", "The remaining notes are on the crystal's structure and ground state.", "The gap in r²SCAN+rVV10 is typically 20 to 30% too narrow, by our tests."], "caution": "Some of these results are doubtful; see the notes after them.", "structure": {"cell": {"a": 20.118, "b": 3.967, "c": 6.797, "beta": 88.14}, "sites": [["In", "4i", 0.1189, 0, 0.4444], ["In", "4i", 0.3357, 0, -0.0011], ["Se", "4i", 0.1009, 0, 0.8141], ["Se", "4i", 0.4396, 0, 0.7226], ["S", "4i", 0.2209, 0, 0.2099]], "relaxed_in": "r²SCAN+rVV10", "starting_structure": "a calculated one from the Alexandria database"}, "values": {"host_band_gap_eV": 1.99, "stable_charges": [1, -1], "transition_levels": [{"charges": "+1/-1", "above_valence_band_eV": 1.86, "below_conduction_band_eV": 0.13}]}, "ground_state": {"method": "r²SCAN+rVV10", "program": "our DFT code", "energy_above_hull_meV_per_atom": 45, "magnetic_order": "none"}, "notes_on_the_results": {"notes": ["The perfect crystal gains by a distortion that a defect or a carrier set off in another calculation, so it is probably unstable at 0 K, and these numbers are for the undistorted form.", "VASP then ran HSE06 on four of the defect's structures and on the perfect cell, with the atoms held. Those are the states that were stable in r²SCAN or might become so, and the hybrid hasn't tested any other charge. The valence-band top is the perfect cell's highest level, moved by r²SCAN's step from its k-point to the true top, and the gap of 2.0 eV is HSE06's by our DFT code.", "As the Fermi level rises through the gap, the defect's charge goes from +1 to −1. (+1/−1) lies 1.86 eV above the valence-band top and 0.13 eV below the conduction-band bottom. It takes more than one electron at once (negative U), and there the charge 0 lies 0.12 eV higher by a hydrogen-like estimate.", "Counting from the valence-band top, the study from r²SCAN+rVV10's energies, in the same gap, has (+1/−1) at 1.69 eV.", "At a charge of +1, it has 1 S at 1.38 Å. At a charge of −1, it has 2 In at 2.00 Å.", "The remaining notes are on the crystal's structure and ground state.", "The crystal's relaxation moved far from the starting structure."]}, "run_times": {"this_property": ["Our DFT code, r²SCAN single point, 2 runs (10 atoms): 8 s (36 k-points) and 16 s (144 k-points) on 4 vCPUs (AMD EPYC).", "Our DFT code, r²SCAN single point with band energies (10 atoms, 36 k-points, bands at 99 k-points): 9 s on 16 vCPUs (AMD EPYC).", "Our DFT code, r²SCAN single point with band energies, 2 runs (10 atoms, 36 k-points): 8 s (bands at 15 k-points) and 17 s (bands at 59 k-points) on 4 vCPUs (AMD EPYC).", "Our DFT code, HSE06 single point with band energies (10 atoms, 36 k-points, bands at 6 k-points): 94 s on 16 vCPUs (Intel Xeon).", "Our DFT code, r²SCAN single point with band energies (10 atoms, 100 k-points, bands at 4 k-points): 13 s on 4 vCPUs (Intel Xeon).", "Our DFT code, r²SCAN DFPT Γ-point phonons, permittivity and Born charges with their ground state (10 atoms, 60 k-points, 240-point k-mesh for the density and further k-points of its own for the field's response): 96 s on 16 vCPUs (Intel Xeon).", "pydefect, finite-size charge corrections, 19 runs: 1 to 4 s each on 4 vCPUs, summing to 45 s.", "Its runs, timed or not, include those on the perfect crystal, and the semilocal search for the defect's structures."]}}